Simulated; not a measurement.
{"formula": "Cu2ZnSiS4", "space_group": "Pmn2_1", "property": "the gap in a hybrid that is tuned to an exact condition in this crystal", "method": {"name": "an optimally tuned hybrid, starting from the crystal as relaxed in r²SCAN", "program": "Our DFT code; Quantum ESPRESSO 7.5 and the patched development version 8.0dev_s227 for the tuning; Wannier90 4.0.3", "run_in": "an optimally tuned hybrid with spin–orbit coupling", "in_general": "It is a PBE-based variant of Wing et al.'s hybrid (arXiv:2012.03278). Exact exchange has a share 1/ε∞ at long range. At short range it is tuned until removing an electron from a valence Wannier function costs its level's depth. Elements beyond Ni bring spin–orbit coupling. On 16 simple solids' measured cells, ours missed measured gaps by 0.13 eV on average, 0.4 at worst, allowing for omitted zero-point motion. Quantum ESPRESSO gives the energies, Wannier90 the function, pydefect the images' term and our DFT code the bands. Our own scripts find the share and the function's level and spread, and take spin–orbit coupling and off-mesh edges from a simpler hybrid.", "caveats": ["With r²SCAN's permittivity in place of a hybrid's, this version's gaps lay 0.1 eV under the published method's on average in 16 solids, and 0.3 eV under at most."]}, "notes": ["The crystal as relaxed in r²SCAN was calculated, with no atom moved, in a hybrid based on PBE whose share of exact exchange changes smoothly with the distance between electrons, from one value to another, and is half-way at 1.3 Å. That distance, set by a range parameter of 0.2 per bohr, is held fixed. Quantum ESPRESSO and Wannier90 tuned the share, and our DFT code gave the bands.", "The share at short range was tuned on a Wannier function of the topmost isolated valence bands (10 per formula unit), the one whose mean level was highest in a first trial. Its centre is at Cu, and its spread is 3.82 Å²."], "structure": {"cell": {"a": 7.311, "b": 6.41, "c": 6.116}, "sites": [["Cu", "4b", 0.248, 0.1717, 0], ["Zn", "2a", 0, 0.3483, 0.4908], ["Si", "2a", 0, 0.6702, 0.9897], ["S", "2a", 0, 0.3553, 0.8738], ["S", "2a", 0, 0.6804, 0.3405], ["S", "4b", 0.2371, 0.8341, 0.8712]], "relaxed_in": "r²SCAN", "starting_structure": "a measured one from the Crystallography Open Database"}, "values": {"band_gap_by_the_optimally_tuned_hybrid_in_eV": 2.95, "excess_of_the_least_direct_gap_over_the_band_gap_by_the_optimally_tuned_hybrid_in_eV": 0, "tuned_share_of_exact_exchange_at_short_range_in_%": 25.4, "spread_of_the_Wannier_function_that_it's_tuned_on_in_Å²": 3.82}, "notes_on_the_results": {"notes": ["At long range the share is 14.9%, the inverse of the electronic permittivity, which by perturbation theory in r²SCAN is 6.69, the mean of the principal values 6.44, 6.71 and 6.93.", "In exact theory, taking an electron out of the highest filled level costs just that level's depth. A solid's bands are too spread out to show whether a hybrid obeys this, so it is asked of the function. In a cell of 64 atoms, with 0.30 eV added for the hole's periodic images, taking the electron out cost 0.13 eV more than the depth at a share of 22%, and 0.02 eV less than the depth at a share of 26%. A straight line through those gives the tuned share, 25.4%. An error of a tenth in the images' term would move that by 0.8 points.", "Band gap in the tuned hybrid, with spin–orbit coupling: 2.95 eV, direct, at Γ. Without the coupling the band gap is the same. The change that the coupling makes was found on a coarser k-mesh."]}, "run_times": {"this_calculation": ["Our DFT code, r²SCAN DFPT permittivity and Born charges with their ground state (16 atoms, 54 k-points, further k-points of its own for the field's response): 36 s on 16 vCPUs (AMD EPYC).", "pydefect, image-charge correction: 2 s on 4 vCPUs (Intel Xeon).", "Our DFT code, PBE-based global hybrid single point with band energies, 2 runs (16 atoms): 61 s (3×3×3 k-mesh, bands at 3 k-points) and 81 s (36 k-points, bands at 2 k-points) on 16 vCPUs (AMD EPYC).", "Our DFT code, range-separated hybrid single point, 2 runs (16 atoms): 31 s (3×3×3 k-mesh) and 47 s (36 k-points) on 16 vCPUs (AMD EPYC).", "Our DFT code, r²SCAN+SOC single point with band energies (16 atoms, 24 k-points, with a search for the band edges over many further k-points): 3 s on one H100 GPU.", "Our DFT code, PBE-based global hybrid+SOC single point (16 atoms, 3×3×3 k-mesh): 7.2 min on 16 vCPUs (AMD EPYC)."]}}